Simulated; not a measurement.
{"capacitor": "A film of wurtzite Al₀.₆₇Sc₀.₃₃N (0001), 8 cation planes thick, at the polar bulk's lattice, on Pt(111) and under Zr-ended ZrN(111)", "model": "It's a periodic stack at 0 K, which starts as one domain with abrupt, coherent interfaces, though the search may move their outermost anions. The two electrodes' slabs touch across the cell's boundary, which shorts the capacitor. The cell's area is 27.6 Å², each plane has 3 of the film's cations, and the electrodes are strained onto it. The alloy is one ordered arrangement, with the same composition in every layer, and its rarer cations in zigzag chains of neighbours across the film, so its gap can differ from a random alloy's. Unless a change is named, the film starts stoichiometric, in whole bilayers. Polarisation is counted from the flat, layered form's, so it points to the metal-polar face.", "method": "Plane-wave PAW DFT in VASP 6.6.1 at 520 eV, with 6 irreducible k-points, Gaussian smearing of 0.15 eV and no spin. For each face the learned potential PET-MAD proposed structures, from a basin-hopping search of the registry and the outermost atoms' places, at one orientation of the electrode. Where it found several low ones, they were ranked by three DFT steps each, in a film of 6 cation planes whose middle was held as in the bulk. PET-MAD alone chose the two electrodes' registry on each other. The whole stack's atoms and its third cell vector were then relaxed in r²SCAN+rVV10, with PET-MAD proposing the steps. Every other method is a single point on that structure. A barrier is the distance from the Fermi level to the film's band edge, extrapolated to its outermost cations along the straight line of the electrostatic potential at its middle's atoms, whose slope is the field. In a polar (001) fluorite that line is fitted with a tail from each face, which falls to 31% a plane, so its field is the one that the middle would have without the faces' distortions. r²SCAN+rVV10's edges are those of a crystal that repeats the film's middle, on a Γ-centred mesh and without spin–orbit coupling. Each other method's edges are those, moved by its difference from r²SCAN+rVV10 in the bulk. r²SCAN+rVV10, PBEsol, LDA and RPBE, whose gaps are too small, are each self-consistent in the whole stack, as is TASK, whose gap is wider. The values with HSE06's edges keep r²SCAN+rVV10's potential and Fermi level in the stack. The polarisation is the Berry phase of the crystal that repeats the middle, and the displacement field adds the electrons' response to the film's field, by PBEsol's optical permittivity. A layer's offset is null where it lacks a fifth or more of the bulk's anions. A contact is a pair within 1.2 times the sum of its covalent radii, and isn't a bond where anions lie between two metals.", "known_errors": "These ideal interfaces miss our marks against measured ones, which are rough, oxidised and full of defects. Our 52 barriers with HSE06's edges are a mean of 0.6 eV (28%) off, counting three that we couldn't calculate as wholly wrong, and their changes between electrodes 0.47 eV (94%), with 71% of signs right. In GaN the Fermi level always came out too near the valence band, by up to 1.2 eV. In our own tests, HSE06 in the whole stack differed from its edges alone by a mean of 0.15 eV, and by up to 0.7 (25%). An electrode twice as thick moved two stacks' barriers by up to 0.07 eV (3%), and Quantum ESPRESSO matched VASP's PBEsol barriers to a mean of 0.01 eV (under 1%). The barriers' changes on switching also miss our mark. Eight are a mean of 0.7 eV (130%) from measured ones, which is worse than guessing no change. SrRuO₃'s screening length on BaTiO₃ is 2.1 and 3.4 times two measured ones. An electrode twice as thick moved two stacks' changes by 0.05 eV (14 and 10%). The four built-in voltages that we checked against measurements were a mean of 1.3 V (about 190%) off, and two had the wrong sign. These energies have no measured values to be checked against. Faces of nearly the same energy can have very different barriers, and the search can miss a lower one. Between HfO₂, Hf₀.₅Zr₀.₅O₂ and ZrO₂ on one electrode, beyond the usual shift between those films, 30% of the barriers differed by over 0.25 eV (14% of their mean), and the worst by 2.5 eV, which can reverse the change on switching. So such a difference may come from the face that was found, and not from the film or electrode.", "numerical_checks": {"polarised_upwards": "The relaxation took 6 DFT points, and left a largest force of 0.025 eV/Å. A single point with spin kept some moments, but changed the energy by under 0.005 eV a cell, which is too little to tell whether the stack is magnetic. A finer k-mesh moves PBEsol's barriers by up to 0.035 eV (1.2% of its gap), and the voltage across the film from -1.149 to -1.120 V (by 3%).", "polarised_downwards": "The relaxation took 7 DFT points, and left a largest force of 0.014 eV/Å. A single point with spin ended with moments of up to 0.34 µB, on Pt, and an energy 0.029 eV a cell lower. A finer k-mesh moves PBEsol's barriers by up to 0.041 eV (1.5% of its gap), and the voltage across the film from -1.137 to -1.169 V (by 3%). Spin moves r²SCAN+rVV10's barriers by up to 0.003 eV (0.1% of its gap), and the voltage across the film from -1.263 to -1.267 V (by 0%)."}, "doubts": ["Some of these results are doubtful; see the notes after them."], "the_film's_bulk": {"lattice": "stress-free", "atoms_in_its_cell": 12, "that_cell's_r²SCAN+rVV10_edges_A": [5.636, 5.657, 4.96], "angles_deg": [90.0, 90.0, 119.9], "gaps_eV": {"r²SCAN+rVV10": 3.28, "PBEsol": 2.8, "LDA": 2.75, "RPBE": 2.94, "TASK": 3.93, "HSE06": 4.2}, "the_polar_phase's_r²SCAN+rVV10_polarisation_across_the_film_uC_per_cm2": 106.3, "its_PBEsol_optical_permittivity": 5.7}, "the_bottom_electrode": {"crystal": "fcc Pt", "face": "Pt(111)", "r²SCAN+rVV10_bulk_a_b_c_A": [3.935, 3.935, 3.935], "principal_strains_to_fit_the_film_percent": [1.8, 1.3], "atomic_planes": 5, "atoms_in_its_first_plane": {"Pt": 4}}, "the_top_electrode": {"crystal": "rock-salt ZrN", "face": "Zr-ended ZrN(111)", "r²SCAN+rVV10_bulk_a_b_c_A": [4.577, 4.577, 4.577], "principal_strains_to_fit_the_film_percent": [1.0, 0.5], "atomic_planes": 7, "atoms_in_its_first_plane": {"Zr": 3}}, "on_switching": {"about": "Each polarity has its own lowest interfaces, so these include any change in their bonding or registry, which a real electrode may not follow. The effective screening length is ε₀ times the barrier's change over the displacement field's, and is negative where that bonding outweighs the imperfect screening.", "the_bottom_electrode": {"electron_barrier_with_the_polarisation_pointing_away_less_towards_it_eV": {"r²SCAN+rVV10": -0.58, "PBEsol": -0.55, "LDA": -0.53, "RPBE": -0.55, "TASK": -0.6, "the_methods_agree_in_sign": "yes", "PBEsol_on_a_finer_k-mesh": -0.54, "r²SCAN+rVV10_with_spin": -0.58}, "r²SCAN+rVV10_effective_screening_length_A": -0.024}, "the_top_electrode": {"electron_barrier_with_the_polarisation_pointing_away_less_towards_it_eV": {"r²SCAN+rVV10": 0.59, "PBEsol": 0.56, "LDA": 0.56, "RPBE": 0.57, "TASK": 0.58, "the_methods_agree_in_sign": "yes", "PBEsol_on_a_finer_k-mesh": 0.49, "r²SCAN+rVV10_with_spin": 0.59}, "r²SCAN+rVV10_effective_screening_length_A": 0.025}, "built-in_voltage_as_the_top's_electron_barrier_less_the_bottom's_interpolated_to_no_displacement_field_V": {"r²SCAN+rVV10": -1.27, "PBEsol": -1.14, "LDA": -1.14, "RPBE": -1.15, "TASK": -1.46, "the_methods_agree_in_sign": "yes"}, "mean_of_the_two_electron_barriers_upwards_less_downwards_eV": {"r²SCAN+rVV10": -0.59, "PBEsol": -0.56, "LDA": -0.55, "RPBE": -0.56, "TASK": -0.59, "the_methods_agree_in_sign": "yes"}, "energy_polarised_upwards_less_downwards_J_per_m2": {"r²SCAN+rVV10": 2.1, "PBEsol": 2.01, "LDA": 1.89, "RPBE": 2.45, "the_methods_agree_in_sign": "yes", "PBEsol_on_a_finer_k-mesh": 2.01, "r²SCAN+rVV10_with_spin": 2.12}, "r²SCAN+rVV10_voltage_on_the_top_electrode_that_would_make_both_equally_stable_to_first_order_V": -1.0}, "polarised_upwards": {"outcome": "It stays polar, with 92% of the bulk's polarisation across its middle.", "between_the_outermost_cation_planes_A": 17.18, "barriers_at_the_bottom_and_top_eV": {"HSE06's edges on r²SCAN+rVV10's line-up": {"for_electrons": [2.02, 0.74], "for_holes": [1.9, 3.18]}, "r²SCAN+rVV10": {"for_electrons": [1.68, 0.4], "for_holes": [1.33, 2.61]}, "PBEsol": {"for_electrons": [1.38, 0.23], "for_holes": [1.14, 2.29]}, "LDA": {"for_electrons": [1.34, 0.19], "for_holes": [1.13, 2.28]}, "RPBE": {"for_electrons": [1.48, 0.31], "for_holes": [1.19, 2.35]}, "TASK": {"for_electrons": [2.15, 0.69], "for_holes": [1.5, 2.95]}, "PBEsol_on_a_finer_k-mesh": {"for_electrons": [1.38, 0.26], "for_holes": [1.13, 2.25]}}, "upward_field_in_the_film_MV_per_cm": {"r²SCAN+rVV10": -7.4, "PBEsol": -6.7, "LDA": -6.7, "RPBE": -6.8, "TASK": -8.5}, "r²SCAN+rVV10_in_the_middle": {"upward_polarisation_of_its_structure_at_no_field_uC_per_cm2": 98.0, "upward_displacement_field_uC_per_cm2": 94.3, "strain_across_the_film_percent": -0.8}, "r²SCAN+rVV10_cation_planes_from_the_bottom": {"height_A": [0.0, 2.49, 4.95, 7.41, 9.87, 12.33, 14.78, 17.18], "cations'_offset_above_their_layer's_anions_A": [0.39, 0.46, 0.46, 0.46, 0.46, 0.46, 0.45, 0.42], "that_offset_in_the_bulk_A": [0.5, 0.5, 0.5, 0.5, 0.5, 0.5, 0.5, 0.5], "states_at_the_Fermi_level_per_eV_and_cation": [0.022, 0.0049, 0.00048, 0.00013, 6.5e-05, 0.00035, 0.0016, 0.0078], "cations'_mean_Bader_charge_e": [2.23, 2.23, 2.23, 2.23, 2.24, 2.23, 2.23, 1.48]}, "r²SCAN+rVV10_interfaces": {"bottom": {"outermost_cations_to_the_electrode's_first_plane_A": 2.55, "that_plane's_buckling_A": 0.41, "outermost_non-metals'_heights_beyond_those_cations_A": {"N": [0.24, 0.47, 0.47]}, "contacts_from_the_film_to_the_electrode": [{"pair": "N–Pt", "per_nm2": 10.9, "shortest_and_mean_A": [2.1, 2.14]}, {"pair": "Sc–Pt", "per_nm2": 14.5, "shortest_and_mean_A": [2.64, 3.29]}, {"pair": "Al–Pt", "per_nm2": 21.7, "shortest_and_mean_A": [3.0, 3.03]}], "Bader_charge_of_the_electrode's_nearer_half_e_per_nm2": 0.42, "outermost_non-metals'_mean_Bader_charges_e": {"N": -1.85}, "search": "PET-MAD relaxed 192 structures, and DFT tried 4. In J/m² over the chosen one they had 0.00, 0.01, 0.24, 0.23 in r²SCAN+rVV10, roughly, and 0.00, 0.07, 0.19, 0.21 on PET-MAD."}, "top": {"outermost_cations_to_the_electrode's_first_plane_A": 2.36, "that_plane's_buckling_A": 0.02, "outermost_non-metals'_heights_beyond_those_cations_A": {"N": [-0.43, -0.43, -0.4]}, "contacts_from_the_film_to_the_electrode": [{"pair": "N–Zr", "per_nm2": 10.9, "shortest_and_mean_A": [2.76, 2.79]}, {"pair": "Al–Zr", "per_nm2": 21.7, "shortest_and_mean_A": [2.93, 2.94]}, {"pair": "Sc–Zr", "per_nm2": 10.9, "shortest_and_mean_A": [3.19, 3.19]}], "Bader_charge_of_the_electrode's_nearer_half_e_per_nm2": 4.11, "outermost_non-metals'_mean_Bader_charges_e": {"N": -2.25}, "search": "Of 192 structures relaxed on PET-MAD, no other was distinct and low enough to try in DFT."}}, "r²SCAN+rVV10_structure": {"formula": "N33Sc8Al16Zr12Pt20", "cell_A": [[5.636, 0.0, 0.0], [-2.818, 4.905, 0.0], [0.518, 0.792, 41.27]], "atoms_x_y_z_A": "Pt 4.13 0.78 -11.71; Pt -0.02 3.36 -11.61; Pt 1.17 0.80 -11.61; Pt 2.79 3.11 -11.60; Pt 4.20 2.41 -9.31; Pt 2.71 4.84 -9.30; Pt 2.72 0.01 -9.30; Pt 1.33 2.43 -9.30; Pt 1.31 4.04 -7.05; Pt 2.74 1.60 -7.05; Pt -1.49 4.04 -7.05; Pt -0.08 1.59 -7.04; Pt 2.78 3.17 -4.84; Pt 4.08 0.75 -4.84; Pt 1.35 0.83 -4.82; Pt -0.08 3.23 -4.77; Pt 2.73 4.85 -2.81; Pt 4.25 2.27 -2.49; Pt 1.43 2.52 -2.49; Pt -0.25 4.83 -2.40; N 4.53 1.79 -0.47; N 1.71 3.00 -0.47; N -0.76 4.85 -0.24; Sc 2.73 4.84 -0.17; Al -0.03 3.17 0.09; Al 2.79 1.61 0.09; N 0.05 3.06 1.98; N 2.87 1.73 1.98; N 2.63 4.85 2.12; Sc -0.92 4.85 2.40; Al 4.65 1.61 2.53; Al 1.83 3.18 2.53; N 4.58 1.72 4.42; N 1.76 3.07 4.42; N -0.83 4.85 4.63; Sc 2.72 4.85 4.88; Al -0.02 3.17 4.98; Al 2.80 1.63 4.98; N 0.06 3.06 6.88; N 2.88 1.73 6.88; N 2.64 4.85 7.10; Sc -0.90 4.85 7.32; Al 4.65 1.63 7.45; Al 1.84 3.17 7.45; N 4.58 1.73 9.34; N 1.76 3.07 9.34; N -0.82 4.85 9.54; Sc 2.73 4.85 9.79; Al 2.80 1.63 9.90; Al -0.02 3.17 9.91; N 0.06 3.07 11.79; N 2.88 1.73 11.79; N 2.65 4.85 12.03; Sc -0.89 4.85 12.26; Al 4.65 1.64 12.36; Al 1.83 3.16 12.36; N 4.56 1.76 14.25; N 1.74 3.04 14.25; N -0.81 4.85 14.51; Sc 2.69 4.85 14.65; Al -0.01 3.15 14.85; Al 2.81 1.65 14.85; N 0.07 3.05 16.76; N 2.89 1.75 16.76; N 2.62 4.85 16.78; Sc -0.94 4.85 16.98; Al 4.68 1.58 17.29; Al 1.86 3.22 17.29; Zr 2.78 4.85 19.54; Zr -0.02 3.21 19.55; Zr 2.80 1.59 19.55; N 0.91 1.58 20.88; N 3.73 3.21 20.88; N 0.92 4.85 20.88; Zr -0.97 4.85 22.11; Zr 4.67 1.58 22.12; Zr 1.85 3.21 22.12; N -0.03 3.21 23.46; N 2.79 1.57 23.46; N 2.79 4.85 23.46; Zr 3.72 3.21 24.83; Zr 0.91 4.83 24.83; Zr 0.92 1.57 24.83; N 4.67 1.57 26.02; N -0.97 4.84 26.11; N 1.85 3.21 26.12; Zr 2.77 4.88 27.37; Zr 2.83 1.56 27.37; Zr -0.05 3.17 27.38"}}, "polarised_downwards": {"outcome": "It stays polar, with 106% of the bulk's polarisation across its middle.", "between_the_outermost_cation_planes_A": 17.54, "barriers_at_the_bottom_and_top_eV": {"HSE06's edges on r²SCAN+rVV10's line-up": {"for_electrons": [2.59, 1.33], "for_holes": [1.71, 2.97]}, "r²SCAN+rVV10": {"for_electrons": [2.26, 0.99], "for_holes": [1.14, 2.4]}, "PBEsol": {"for_electrons": [1.93, 0.79], "for_holes": [0.97, 2.11]}, "LDA": {"for_electrons": [1.87, 0.75], "for_holes": [0.98, 2.1]}, "RPBE": {"for_electrons": [2.03, 0.88], "for_holes": [1.02, 2.16]}, "TASK": {"for_electrons": [2.75, 1.28], "for_holes": [1.29, 2.76]}, "PBEsol_on_a_finer_k-mesh": {"for_electrons": [1.92, 0.75], "for_holes": [0.98, 2.15]}, "r²SCAN+rVV10_with_spin": {"for_electrons": [2.26, 0.99], "for_holes": [1.14, 2.4]}}, "upward_field_in_the_film_MV_per_cm": {"r²SCAN+rVV10": -7.2, "PBEsol": -6.5, "LDA": -6.4, "RPBE": -6.5, "TASK": -8.4}, "r²SCAN+rVV10_in_the_middle": {"upward_polarisation_of_its_structure_at_no_field_uC_per_cm2": -112.5, "upward_displacement_field_uC_per_cm2": -116.1, "strain_across_the_film_percent": 0.8}, "r²SCAN+rVV10_cation_planes_from_the_bottom": {"height_A": [0.0, 2.55, 5.04, 7.54, 10.04, 12.54, 15.03, 17.54], "cations'_offset_above_their_layer's_anions_A": [-0.59, -0.54, -0.54, -0.54, -0.54, -0.54, -0.54, -0.55], "that_offset_in_the_bulk_A": [-0.5, -0.5, -0.5, -0.5, -0.5, -0.5, -0.5, -0.5], "states_at_the_Fermi_level_per_eV_and_cation": [0.02, 0.01, 0.00064, 0.00028, 8.6e-05, 0.00068, 0.0045, 0.06], "cations'_mean_Bader_charge_e": [2.19, 2.23, 2.23, 2.23, 2.23, 2.23, 2.23, 2.2]}, "r²SCAN+rVV10_interfaces": {"bottom": {"outermost_cations_to_the_electrode's_first_plane_A": 2.41, "that_plane's_buckling_A": 0.09, "outermost_non-metals'_heights_beyond_those_cations_A": {"N": [-0.64, -0.64, -0.49]}, "contacts_from_the_film_to_the_electrode": [{"pair": "Al–Pt", "per_nm2": 7.2, "shortest_and_mean_A": [2.51, 2.53]}, {"pair": "Sc–Pt", "per_nm2": 14.5, "shortest_and_mean_A": [2.7, 3.11]}], "Bader_charge_of_the_electrode's_nearer_half_e_per_nm2": -5.39, "outermost_non-metals'_mean_Bader_charges_e": {"N": -2.19}, "search": "PET-MAD relaxed 192 structures, and DFT tried 4. In J/m² over the chosen one they had 0.00, 0.02, 0.01, 0.26 in r²SCAN+rVV10, roughly, and 0.00, 0.01, 0.03, 0.30 on PET-MAD."}, "top": {"outermost_cations_to_the_electrode's_first_plane_A": 2.68, "that_plane's_buckling_A": 0.06, "outermost_non-metals'_heights_beyond_those_cations_A": {"N": [0.45, 0.59, 0.6]}, "contacts_from_the_film_to_the_electrode": [{"pair": "N–Zr", "per_nm2": 10.9, "shortest_and_mean_A": [2.11, 2.14]}, {"pair": "Sc–Zr", "per_nm2": 10.9, "shortest_and_mean_A": [3.25, 3.26]}, {"pair": "Al–Zr", "per_nm2": 21.7, "shortest_and_mean_A": [3.26, 3.28]}], "Bader_charge_of_the_electrode's_nearer_half_e_per_nm2": 4.91, "outermost_non-metals'_mean_Bader_charges_e": {"N": -2.15}, "search": "PET-MAD relaxed 192 structures, and DFT tried 3. In J/m² over the chosen one they had 0.04, 0.12, 0.00 in r²SCAN+rVV10, roughly, and -0.27, -0.15, 0.00 on PET-MAD."}}, "r²SCAN+rVV10_structure": {"formula": "N33Sc8Al16Pt20Zr12", "cell_A": [[5.636, 0.0, 0.0], [-2.818, 4.905, 0.0], [0.297, -1.502, 41.839]], "atoms_x_y_z_A": "Pt 2.54 3.19 -11.58; Pt 4.02 0.61 -11.49; Pt -0.42 3.19 -11.49; Pt 1.22 0.86 -11.48; Pt 2.60 4.82 -9.18; Pt 3.93 2.33 -9.18; Pt 1.13 2.41 -9.18; Pt -0.26 4.82 -9.18; Pt -1.65 4.01 -6.95; Pt 1.17 4.02 -6.94; Pt -0.25 1.56 -6.94; Pt 2.56 1.57 -6.92; Pt 1.18 0.76 -4.72; Pt -0.22 3.20 -4.71; Pt 4.01 0.75 -4.70; Pt 2.60 3.22 -4.69; Pt -0.23 4.83 -2.46; Pt 2.61 4.83 -2.40; Pt 1.19 2.37 -2.40; Pt 4.02 2.40 -2.37; Sc 3.75 0.08 -0.03; Al -1.81 3.30 0.00; Al 1.00 1.74 0.02; N 0.20 0.07 0.49; N 2.79 1.84 0.64; N -0.03 3.21 0.64; Al 2.86 1.74 2.52; Al 0.04 3.30 2.52; Sc 0.10 0.07 2.61; N 3.65 0.07 2.99; N -1.74 3.19 3.14; N 1.07 1.85 3.14; Al -1.82 3.29 5.01; Al 1.00 1.75 5.01; Sc 3.73 0.07 5.11; N 0.20 0.07 5.45; N 2.77 1.86 5.65; N -0.04 3.19 5.65; Al 2.85 1.75 7.52; Al 0.04 3.29 7.52; Sc 0.12 0.07 7.58; N 3.67 0.07 7.95; N -1.74 3.19 8.14; N 1.08 1.85 8.15; Al -1.82 3.29 10.02; Al 1.00 1.74 10.02; Sc 3.75 0.07 10.09; N 0.20 0.07 10.47; N 2.78 1.85 10.64; N -0.04 3.19 10.64; Al 2.85 1.75 12.50; Al 0.04 3.29 12.50; Sc 0.12 0.07 12.61; N 3.65 0.07 12.94; N -1.74 3.18 13.14; N 1.08 1.86 13.14; Al -1.82 3.28 15.01; Al 1.00 1.75 15.01; Sc 3.72 0.07 15.06; N 0.18 0.07 15.40; N 2.77 1.84 15.65; N -0.04 3.19 15.65; Al 2.85 1.73 17.53; Al 0.03 3.30 17.53; Sc 0.10 0.06 17.55; N 3.65 0.07 17.98; N -1.75 3.20 18.13; N 1.06 1.84 18.13; Zr 3.78 0.07 20.17; Zr -1.86 3.34 20.23; Zr 0.96 1.70 20.23; N 1.90 3.35 21.56; N -0.92 1.69 21.57; N 1.90 0.07 21.57; Zr 0.02 3.34 22.80; Zr 0.02 0.07 22.81; Zr 2.84 1.70 22.81; N 0.96 1.71 24.14; N 3.77 0.07 24.14; N -1.86 3.34 24.15; Zr 1.89 3.34 25.50; Zr 1.90 0.06 25.50; Zr -0.92 1.71 25.50; N 2.84 1.70 26.70; N 0.01 0.07 26.79; N 0.01 3.33 26.80; Zr 3.75 0.10 28.06; Zr -1.89 3.30 28.06; Zr 1.00 1.70 28.06"}}, "notes_on_the_results": {"doubts": ["With the film polarised upwards, in PBEsol and LDA a band edge at a face is within 0.3 eV of the Fermi level or past it, which may pin those methods there."]}, "run_times": ["r²SCAN+rVV10 relaxation of the film's bulk crystal in VASP (12 atoms): 1,844 s on 32 vCPUs (AMD EPYC).", "r²SCAN+rVV10, PBEsol, LDA, RPBE, TASK band edges of the film's bulk crystal in VASP (12 atoms): 82 s on 32 vCPUs (Intel Xeon).", "HSE06 band edges of the film's bulk crystal in VASP (12 atoms): 927 s on 32 vCPUs (AMD EPYC).", "r²SCAN+rVV10 Berry phases and PBEsol optical permittivity of the film's bulk crystal in VASP (12 atoms): 672 s on 32 vCPUs (AMD EPYC).", "r²SCAN+rVV10 relaxation of an electrode's bulk crystal in VASP, 2 runs (4 to 8 atoms): 309 to 993 s each on 16 vCPUs (AMD EPYC).", "search for an interface's structure with the learned potential PET-MAD, 4 runs (44 to 45 atoms): 172 to 263 s each on 32 vCPUs (AMD EPYC, Intel Xeon).", "first relaxation of a capacitor with the learned potential PET-MAD, 12 runs (56 to 89 atoms): 19 to 31 s each on 8 vCPUs (AMD EPYC, Intel Xeon).", "r²SCAN+rVV10 relaxation of a capacitor in VASP, with steps from PET-MAD, 12 runs (56 to 89 atoms): 666 to 3,389 s each on 32 vCPUs (AMD EPYC, Intel Xeon).", "search for the contact between two electrodes with the learned potential PET-MAD (41 atoms): 34 s on 32 vCPUs (AMD EPYC).", "r²SCAN+rVV10 single point of a capacitor in VASP, with Bader charges by critic2, 2 runs (89 atoms): 1,068 to 1,129 s each on 32 vCPUs (AMD EPYC).", "PBEsol, LDA, RPBE single points of a capacitor in VASP, 2 runs (89 atoms): 1,091 to 1,654 s each on 32 vCPUs (AMD EPYC).", "PBEsol single point of a capacitor in VASP, 2 runs (89 atoms): 684 to 962 s each on 32 vCPUs (AMD EPYC, Intel Xeon).", "r²SCAN+rVV10 single point of a capacitor with spin in VASP, 2 runs (89 atoms): 3,314 to 3,352 s each on 32 vCPUs (AMD EPYC).", "TASK single point of a capacitor in VASP, 2 runs (89 atoms): 827 to 915 s each on 32 vCPUs (AMD EPYC, Intel Xeon).", "r²SCAN+rVV10 band edges and Berry phase of a crystal that repeats the film's middle in VASP, 2 runs (12 atoms): 123 to 141 s each on 32 vCPUs (AMD EPYC)."]}